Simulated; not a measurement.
{"formula": "Fe3Co2Ga3", "space_group": "R3m", "property": "magnetic ground state among collinear orders", "method": {"name": "r²SCAN", "program": "dft", "known_error": "On metals of V to Ni other than oxides and halides in our tests, it told rightly whether a magnet has a net moment or is an antiferromagnet in 82 of 96, made strong magnets' net moments 14% too large on average, and gave moments to 13 of 22 that have no magnetic order. Its competing phases and elements may have used one too. Put on one zero, their energies agreed within 0.13 meV per atom in nine of ten, but about one magnetic run in fifty ended in another state."}, "notes": ["The moments are spins alone, and a site's is that within a sphere whose radius is about 0.4 of its atom's shortest bond.", "A label such as Fe1 counts that element's sites, in the structure's order.", "Moments that are too large can reverse the polarisation's sign, as they do in iron.", "r²SCAN puts the magnetic metals Cr, Fe and Co too low in energy beside many of their compounds, so one that has been made can seem unstable, most of all where that element is among its competing phases.", "In our tests r²SCAN made most magnetic metals' net moments too large, a few by over half. A weak moment can be several times too large, and even a large one may not be real."], "caution": "Some of these results are doubtful; see the notes after them.", "values": {"magnetic_order": "ferromagnetic", "kind_of_order_is_decided_in_this_method": true, "net_moment_μB_per_formula_unit": 9.88, "magnetisation_T": 1.19, "site_moments_μB": {"Fe1": 2.54, "Fe2": 2.93, "Fe3": 2.49, "Co1": 1.18, "Co2": 1.42, "Ga1": -0.06, "Ga2": -0.07, "Ga3": -0.06}, "spin_polarisation_at_fermi_level_percent": -41, "list_of_orders": [{"order": "parallel spins", "energy_meV_per_magnetic_atom": 0}, {"order": "spins opposed in none of the Fe1–Fe2 pairs at 2.51 Å, none of the Co2–Fe2 pairs at 2.52 Å, none of the Co1–Fe2 pairs at 2.57 Å and all of the Co1–Fe1 pairs at 2.86 Å", "energy_meV_per_magnetic_atom": 17.1}, {"order": "spins opposed in all of the Fe1–Fe2 pairs at 2.51 Å, none of the Co2–Fe2 pairs at 2.52 Å, none of the Co1–Fe2 pairs at 2.57 Å and none of the Co1–Fe1 pairs at 2.86 Å", "energy_meV_per_magnetic_atom": 37}]}, "structure": {"cell": {"a": 4.09, "c": 20.059}, "sites": [["Fe", "3a", 0, 0, 0], ["Fe", "3a", 0, 0, 0.1249], ["Fe", "3a", 0, 0, 0.5022], ["Co", "3a", 0, 0, 0.2528], ["Co", "3a", 0, 0, 0.7484], ["Ga", "3a", 0, 0, 0.3797], ["Ga", "3a", 0, 0, 0.6262], ["Ga", "3a", 0, 0, 0.8717]], "relaxed_in": "r²SCAN", "starting_structure": "a calculated one from the Alexandria database"}, "ground_state": {"method": "r²SCAN", "program": "dft", "energy_above_hull_meV_per_atom": 120}, "notes_on_the_results": {"notes": ["By their coarse meshes of k-points, the list's energies can be several meV off.", "The polarisation is averaged over about 0.1 eV, and is negative since it favours the minority spin.", "This is the lowest state found from 40 collinear starts. The list's distances and energies, per Fe or Co atom, are from rougher runs with fewer k-points, on the structure relaxed from parallel spins. With the two compared states relaxed and with the full k-points, the best other state lies 11.9 meV per Fe or Co atom higher. The list leaves out further states, from +42 up."]}}